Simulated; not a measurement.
{"formula": "Ca3In8", "space_group": "C2/m", "property": "optical response and colour of a metal", "method": {"name": "r²SCAN", "program": "dft", "known_error": "In our tests on 21 metals, its reflectance near 633 nm missed the measured one by 4 percentage points in the median, but by 19 to 28 in copper, TiN and AuAl₂, and in an earlier test by 38 in VN."}, "notes": ["The spectrum is that of independent particles, without local fields or spin–orbit coupling. The free electrons' damping isn't calculated, but taken as 0.1 eV. The transitions between bands are smeared by 0.1 eV, and their lifetimes, which would smooth peaks and dips, are left out.", "A reflectance is a flat surface's at normal incidence, and the colour is that of its mirror reflection in daylight. They and ε are means over polarisations. The film is free-standing and has that mean ε, and the sunlight is AM1.5G. The sphere is far smaller than the wavelength, and a value for a range is a mean over photon energy.", "The lowest plasmon is taken as the first energy at which ε₁ rises through zero with an ε₂ under 2, or under 5 if that zero is sharp. The strongest peak of energy loss can lie far higher. Over 8 eV ε₁ often grazes zero, so the plasmon can be many eV wide, and another zero could have counted. Its energy hasn't been tested against measurement.", "The remaining notes are on the crystal's structure and ground state.", "The crystal's structure is within 0.1 Å of space group Immm."], "caution": "The crystal's structure or ground state is in some doubt; see the notes after the results.", "values": {"unscreened_plasma_energy_of_free_electrons_eV": 5.3, "least_unscreened_plasma_energy_over_polarisations_eV": 4.07, "polarisation_of_plasmon_and_onset": "in the direction in which the crystal conducts best", "lowest_plasmon_eV": 11.35, "interband_onset_eV": null, "reflectance_percent": {"450 nm": 66, "550 nm": 67, "633 nm": 68, "650 nm": 68}, "permittivity_at_633_nm": {"ε1": -10, "ε2": 23}, "interband_ε2": {"0.5 eV": 82, "0.75 eV": 45, "1 eV": 35, "1.25 eV": 28, "1.5 eV": 24, "2 eV": 23, "3 eV": 11, "5 eV": 3.4}, "plasmonic_quality_−ε1/ε2_at_633_nm": 0.44, "colour_CIELAB": {"L*": 86, "a*": 0, "b*": 0, "C*": 1}, "sunlight_absorbed_by_an_opaque_piece_percent": 29, "daylight_through_a_10_nm_film_percent": 19, "width_of_hyperbolic_range_eV": 0.0, "absorption_of_a_small_sphere_in_water_um2_per_um3": {"400 to 700 nm": 15, "700 to 1350 nm": 3.6}, "mean_interband_ε2_from_800_to_2500_nm": 39}, "structure": {"cell": {"a": 30.307, "b": 3.808, "c": 5.263, "beta": 99.85}, "sites": [["Ca", "2a", 0, 0, 0], ["Ca", "4i", 0.1405, 0, 0.6412], ["In", "4i", 0.2641, 0, 0.2637], ["In", "4i", 0.3126, 0, 0.8114], ["In", "4i", 0.408, 0, 0.908], ["In", "4i", 0.4522, 0, 0.4518]], "relaxed_in": "r²SCAN", "starting_structure": "a calculated one from the Alexandria database"}, "ground_state": {"method": "r²SCAN", "program": "dft", "energy_above_hull_meV_per_atom": 105, "magnetic_order": "none"}, "notes_on_the_results": {"notes": ["The free electrons' plasma energy is 5.30 eV (5.8 along b, 5.8 along c and 4.1 perpendicular to the bc plane). The plasmon is given for light polarised in the direction in which the crystal conducts best. With the transitions between bands, the lowest plasmon lies at 11.35 eV, where that polarisation's ε₁ rises through zero and ε₂, with the free electrons' part, is 0.29.", "For light polarised in the direction in which the crystal conducts best, the ε₂ of the transitions between bands is already over 1 at 0.3 eV, the lowest energy that is looked at, so no onset is given. A clear window, in which it stays under 1 just above the plasmon, is looked for only where the plasmon lies under 5 eV.", "At 633 nm, depending on the polarisation, the reflectance runs from 65 to 70%, a contrast of 5 points.", "The absorption of a small sphere of it in water has no strong, clear peak between 0.5 and 5 eV, but rises to 128 μm² per μm³ by 5 eV. The sphere's plasmon needs ε₁ near −3.5 and a small ε₂.", "From 0.97 eV to 1.80 eV, ε₁ is negative for one polarisation and positive for another. But to count as hyperbolic it has to be larger in size than ε₂ in both, and no such range is 0.05 eV wide. Within that stretch it comes nearest at 1.44 eV, where ε is −25 + 15i along b and 8.4 + 33i perpendicular to the bc plane.", "The remaining notes are on the crystal's structure and ground state.", "The crystal's relaxation began in space group P-1 with 11 atoms in the primitive cell, and ended within 0.03 Å of the higher symmetry of space group C2/m.", "Started from a learned potential's guess instead, DFT relaxes the crystal into another form, with space group P-1 and 28.29 Å³ per atom, which is 14 meV per atom lower, and which the energy above the hull doesn't count."]}, "run_times": {"this_property": ["r²SCAN single point with independent-particle optics (11 atoms, 240 k-points, 120-point k-mesh for the optics, 167 bands, k·p interpolation between the k-points): 84 s on 16 vCPUs (AMD EPYC)."]}}